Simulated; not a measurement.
{"formula": "Ca3Ga4Ge4", "space_group": "Immm", "property": "electric field gradients and quadrupole couplings", "method": {"name": "r²SCAN", "program": "dft", "known_error": "In our tests on 74 crystals, 83 quadrupole couplings of various elements lay typically 10% from the measured ones, and within 25% four times in five, though small ones can be far off."}, "notes": ["The gradients are for atoms at rest. Vzz is the tensor's principal value of largest size. A coupling is the size of eQVzz/h, for the isotope's tabulated quadrupole moment Q (Stone, IAEA, INDC(NDS)-0833, 2021). A site's number counts its element's sites in the structure's order."], "caution": "Some of these results are doubtful; see the notes after them.", "structure": {"cell": {"a": 4.682, "b": 6.947, "c": 14.455}, "sites": [["Ca", "2a", 0, 0, 0], ["Ca", "4j", 0.5, 0, 0.3767], ["Ga", "8l", 0, 0.3034, 0.3287], ["Ge", "4h", 0, 0.1867, 0.5], ["Ge", "4i", 0, 0, 0.2138]], "relaxed_in": "r²SCAN", "starting_structure": "a calculated one from the Alexandria database"}, "values": {"sites": {"Ca1": {"Vzz_1e21_V_per_m2": 0.89, "asymmetry": 0.62, "isotope": "43Ca", "quadrupole_coupling_size_MHz": 0.879, "highest_NQR_line_MHz": 0.181}, "Ca2": {"Vzz_1e21_V_per_m2": 0.46, "asymmetry": 0.65, "isotope": "43Ca", "quadrupole_coupling_size_MHz": 0.451, "highest_NQR_line_MHz": 0.092}, "Ga": {"Vzz_1e21_V_per_m2": -2.89, "asymmetry": 0.35, "Vzz_axis": "at 37° to its shortest bond (to Ge)", "isotope": "69Ga", "quadrupole_coupling_size_MHz": 12.0, "highest_NQR_line_MHz": 6.1}, "Ge1": {"Vzz_1e21_V_per_m2": -12.6, "asymmetry": 0.11, "isotope": "73Ge", "quadrupole_coupling_size_MHz": 59.6, "highest_NQR_line_MHz": 9.93}, "Ge2": {"Vzz_1e21_V_per_m2": -9.28, "asymmetry": 0.52, "isotope": "73Ge", "quadrupole_coupling_size_MHz": 44.0, "highest_NQR_line_MHz": 7.17}}}, "ground_state": {"method": "r²SCAN", "program": "dft", "energy_above_hull_meV_per_atom": 134, "magnetic_order": "none"}, "notes_on_the_results": {"notes": ["By Löwdin's projections, Ga's p orbital along the axis of Vzz holds 0.70 electrons, and the two across it 0.64 each on average. These counts move charge from anions to cations, so they compare only between sites with like neighbours, and to about 0.03 electron. In our tests an imbalance of under 0.2 electron followed the gradient poorly.", "At Ca1, Ca2, Ge1 and Ge2, a coarser mesh of k-points may change the gradient by up to a quarter, or by 0.04 × 10²¹ V/m² where it is small."]}, "run_times": {"this_property": ["r²SCAN single point with electric field gradients, 2 runs (11 atoms): 12 s (432 k-points) and 26 s (960 k-points) on 16 vCPUs (Intel Xeon).", "r²SCAN single point (11 atoms, 432 k-points): 19 s on 16 vCPUs (Intel Xeon).", "Together these used 15 vCPU-minutes."]}}